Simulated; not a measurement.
{"formula": "Nb3B2", "space_group": "P4/mbm", "property": "electron–phonon coupling and superconductivity", "method": {"name": "Harmonic phonons and their coupling to the electrons by linear response in r²SCAN, without spin–orbit coupling, and then the isotropic Eliashberg equations, with an assumed μ* of 0.13, the conventional value (arXiv:cond-mat/9604124), which we take at the phonons' root mean square energy", "program": "dft", "known_error": "In our tests on 39 superconductors it gave 0.3 to 5.5 times the measured transition temperature, and typically 1.3 times, on 20 its λ was typically 1.5 times the value inferred from experiment, and a few metals that hardly superconduct, or don't, got transitions of up to 12 K."}, "notes": ["The mesh of phonons stands for a supercell 12 Å wide. The electrons' smearing of 0.4 eV, with which the phonons were calculated, can hide a weak charge-density wave. For the sums over the Fermi surface, the phonons and their coupling were interpolated onto a much denser mesh.", "A transition temperature of zero means that none was found down to 0.1 K."], "values": {"electron_phonon_coupling_lambda": 0.21, "lambda_by_the_element_that_moves": {"Nb": 0.16, "B": 0.04}, "three_lowest_branches_share_of_lambda_percent": 11, "most_strongly_coupled_share_of_the_zone_that_gives_half_of_lambda_percent": 43, "superconducting_temperature_K": 0.0, "superconducting_temperature_at_other_mu_star_K": {"0.10": 0, "0.16": 0}, "superconducting_temperature_anisotropic_K": 0.0, "sommerfeld_coefficient_with_phonon_enhancement_mJ_per_K2_per_mol_of_formula_units": 3.9, "states_of_both_spins_at_fermi_level_per_eV_per_atom": 0.27, "plasma_energy_eV": 4.7, "root_mean_square_fermi_speed_1e6_m_per_s": 0.63, "coupling_weighted_logarithmic_mean_phonon_energy_meV": 32, "coupling_weighted_root_mean_square_phonon_energy_meV": 38, "lambda_times_mean_square_phonon_energy_meV2": 310, "phonon_energy_below_which_half_of_lambda_lies_meV": 29, "highest_phonon_energy_meV": 80}, "structure": {"cell": {"a": 6.206, "c": 3.296}, "sites": [["Nb", "2a", 0, 0, 0], ["Nb", "4h", 0.1784, 0.6784, 0.5], ["B", "4g", 0.3946, 0.8946, 0]], "relaxed_in": "r²SCAN", "starting_structure": "a calculated one from the Materials Project"}, "ground_state": {"method": "r²SCAN", "program": "dft", "energy_above_hull_meV_per_atom": 0, "magnetic_order": "none"}, "notes_on_the_results": {"notes": ["With an eighth of the points on the mesh for the Fermi surface, λ comes out 5% lower. The full mesh's density of states is within 3% of the converged one. The phonons' own mesh wasn't refined. At q = (0, 0, 0.5), q = (0.5, 0, 0) and q = (0.5, 0.5, 0.5) in the reciprocal axes of the cell that is given, where a distortion would double the primitive cell, the phonons are merely interpolated, so an instability there could be missed."]}, "run_times": {"this_property": ["r²SCAN single point, 2 runs (10 atoms): 5 s (72 k-points) and 11 s (640 k-points) on 4 vCPUs (AMD EPYC).", "r²SCAN relaxation (10 atoms, 300 k-points, 3 steps): 10 s on 4 vCPUs (AMD EPYC).", "r²SCAN DFPT electron–phonon coupling with its ground state, Boltzmann resistivity and Eliashberg equations (10 atoms, 324 k-points, 12-point q-mesh, 6,144-point fine k- and q-mesh): 31 min on 60 vCPUs (Intel Xeon).", "Together these used 31 vCPU-hours."]}}